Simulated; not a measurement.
{"formula": "Ag2SnTeSe2", "space_group": "Cmc2_1", "property": "surface energy and band edges", "of": {"face": "(1 1 0)", "termination": "AgSnTeSe, with Ag at 2.01 Å beneath it as cut"}, "method": {"name": "r²SCAN+rVV10 on a slab, with HSE06 for the band edges that are marked so", "program": "dft", "known_error": "In our tests on ten faces, ionisation energies were on average 0.4 eV off in HSE06 and 0.8 in r²SCAN, and up to 1.1 and 1.7 too low (MgO), and seven faces' affinities 0.3 and 0.4 eV off on average, and up to 0.9 and 1.2; the surface energy is untested."}, "notes": ["The cut breaks 3.7 Ag–Se (2.64 Å) and 3.7 Sn–Te (2.81 Å) bonds per nm², for the two new faces together.", "The slab is bare and stoichiometric. A learned potential (PET-OMat) chose its cut and starting positions, from which r²SCAN+rVV10 relaxed it, with its middle held. A reconstruction may have been missed.", "The remaining notes are on the crystal's structure and ground state.", "The ground state's two gaps alone don't show whether spin–orbit coupling has inverted the bands.", "r²SCAN+rVV10 puts Cu's and Ag's filled d levels too high, so such a compound's gap is typically 0.6 to 1.1 eV too narrow, and can close."], "caution": "Some of these results are doubtful; see the notes after them.", "structure": {"cell": {"a": 12.781, "b": 7.557, "c": 7.246}, "sites": [["Ag", "8b", 0.1724, 0.1549, 0], ["Sn", "4a", 0, 0.3161, 0.4534], ["Te", "4a", 0, 0.3271, 0.8446], ["Se", "8b", 0.1682, 0.1672, 0.3611]], "relaxed_in": "r²SCAN+rVV10", "starting_structure": "a calculated one from the Alexandria database", "slab": {"atoms": 36, "thickness_A": 19.5, "surface_cell": {"a": 7.25, "b": 7.42, "gamma": 90.0}}}, "values": {"surface_energy_J_per_m2": 0.38, "ionisation_energy_eV": 5.28, "electron_affinity_eV": 5.04, "ionisation_energy_hse06_eV": 5.59, "electron_affinity_hse06_eV": 4.84, "gap_at_face_eV": 0.24, "tensile_surface_stress_averaged_over_directions_N_per_m": 0.5, "outer_atoms_move_out_from_slab_middle_A": {"Sn": -0.66, "Te": 0.41, "Ag": -0.77, "Se": -0.06}}, "ground_state": {"method": "r²SCAN+rVV10", "program": "dft", "energy_above_hull_meV_per_atom": 61, "magnetic_order": "none"}, "notes_on_the_results": {"notes": ["Relaxing moves Ag atoms by up to 1.2 Å, so the values are of a face that has rearranged, and may no longer end as it was cut.", "The values leave out spin–orbit coupling, which takes the crystal's gap from 0.24 to 0.15 eV, and can move both band edges. If it inverts the bands, the real face may have states that cross the gap.", "Another cut of this face gives 0.42 J/m²."]}, "run_times": {"this_property": ["The learned potential PET-OMat, first guess at the structure, which DFT may not use (12 atoms): 7 s on 4 vCPUs (AMD EPYC).", "The learned potential PET-OMat, screening and relaxations of candidate slabs, 4 runs (at most 128 atoms): from 62 s (1 face) to 3.9 min (12 faces) on 16 vCPUs, summing to 7.4 min.", "r²SCAN+rVV10 relaxation in a fixed cell, 6 runs (12 k-points, cell with vacuum): from 36 s (24 atoms, 7 steps) to 71 s (36 atoms, 8 steps) on 16 vCPUs (AMD EPYC), summing to 5.0 min.", "r²SCAN+rVV10 single point, 12 runs: from 14 s (24 atoms, 9 k-points, cell with vacuum) to 2.3 min (36 atoms, 64 k-points, cell with vacuum) on 16 vCPUs (AMD EPYC), summing to 8.4 min.", "r²SCAN+rVV10 single point, 3 runs: from 27 s (24 atoms, 9 k-points, cell with vacuum) to 42 s (12 atoms, 80 k-points) on 4 vCPUs, summing to 1.7 min.", "r²SCAN+rVV10 single point, 4 runs: from 37 s (12 atoms, 96 k-points) to 1.8 min (36 atoms, 12 k-points, cell with vacuum) on 4 vCPUs (Intel Xeon), summing to 4.1 min.", "r²SCAN+rVV10 single point with band energies, 3 runs (36 atoms, 16 k-points, bands at 16 k-points, cell with vacuum): 56 to 70 s each on 16 vCPUs (AMD EPYC), summing to 3.0 min.", "r²SCAN+rVV10 single point with band energies, 2 runs (12 atoms, bands at 1 k-point): 40 s (60 k-points) and 40 s (64 k-points) on 4 vCPUs (Intel Xeon).", "HSE06 single point with band energies, 2 runs (12 atoms, 60 k-points): 60 s (bands at 2 k-points) and 98 s (bands at 5 k-points) on 16 vCPUs (AMD EPYC).", "HSE06 single point (12 atoms, 60 k-points): 1.8 min on 16 vCPUs (AMD EPYC).", "HSE06 single point, 3 runs (24 atoms, 9 k-points, cell with vacuum): 96 to 98 s each on 16 vCPUs (AMD EPYC), summing to 4.9 min.", "r²SCAN+rVV10 relaxation in a fixed cell (36 atoms, 8 k-points, cell with vacuum, 7 steps): 4.0 min on 4 vCPUs (Intel Xeon 6975P-C).", "Together these used 9.6 vCPU-hours.", "These runs were for 6 cuts of its faces together."]}}